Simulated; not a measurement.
{"property": "hyperfine couplings of a paramagnetic defect, as ESR and ENDOR would see them", "host": "anatase TiO₂", "formula": "TiO2", "defect": "Cr on a site of Ti", "symbol": "Cr_Ti", "charge": 1, "spin_S": "1/2", "method": "Every coupling is calculated by DFT, and not measured, in the plane-wave PAW program VASP 6.6.1 (a patched build), with the tensors as in Szász, Hornos, Marsman and Gali (Phys. Rev. B 88, 075202). Each is under its method's name: the screened hybrid HSE06; DD-PBE0, an unscreened hybrid with a share of 1/ε∞ = 0.166 of exact exchange (with ε∞ from r²SCAN in our DFT code); the meta-GGA r²SCAN; or the GGA PBEsol. With less exact exchange a trapped carrier tends to spread further. The cell has 162 sites, on r²SCAN's lattice from our DFT code, with the Γ point alone, a cutoff of 400 eV and the PAW files Cr_pv, O and Ti_sv. The starting structure and the spin came from an earlier search over sites, shapes and spins, in r²SCAN and HSE06 in our DFT code. HSE06 relaxed it at that spin, aiming at forces under 0.05 eV/Å. Each method was then made self-consistent at that one structure and spin, from HSE06's orbitals. The contact term includes VASP's perturbative term for the core's polarisation at Cr, O and Ti, which VASP finds with a GGA's potential in every method. The calculation is scalar-relativistic, with no spin–orbit coupling, and so has no g shift and no orbital term. It has no vibrations either. Nuclear spins, moments and abundances are from EasySpin's table, after Stone (IAEA INDC(NDS)-0658 and 0650).", "lab_check": "For transition-metal guests' own nuclei, the method missed its check against 28 measured couplings: HSE06's median error in a coupling's size was 39%, with 8 within 30%. DD-PBE0's was 39%, r²SCAN's 51% and PBEsol's 48%. Even the 16 d³ and d⁵ ions of V to Fe, which have little orbital moment, were all too small in size in HSE06, by 30 to 57%. The 5 d⁷ and d⁸ ions of Co, Ni and Cu, whose orbital term is left out, were all too large, by 15 to 216%. For nuclei other than transition-metal guests' own, the method passed its check against 73 measured couplings of 45 centres: HSE06's median error in a coupling's size was 7%, with 65 within 30%. DD-PBE0's was 7%, r²SCAN's 10% and PBEsol's 19%. HSE06's median error in 16 measured quadrupole couplings' sizes was 8%, and 58 of 71 centres had the point group of their source's model. Signs weren't checked, and many of the measured values were read from abstracts or from others' tables. Another 8 measured centres have no finished calculation.", "known_error": "In tests in HSE06 on a few centres, the largest coupling of the atom with the most spin changed by up to 7% in a cell twice as large (5 centres, in SiC, AlN, Si₃N₄ and HfO₂), by up to 3% with a higher cutoff and finer grids (9 centres), and by under 1% when relaxed further (10). In the first two of those tests, weaker couplings changed by up to 11% and 6%. All of those were at the Γ point. For five more centres in smaller cells of InGaZnO₄, In₂O₃ and ZnO, three of them at a mean-value point, the higher cutoff and finer grids changed none by over 4%. In narrower gaps the spin reaches further, and the errors are larger: for Se⁺ in Si, in PBEsol, 512 sites on a mesh changed the nearest Si's coupling by about 20%, and a weaker one by over a factor of two. Each PAW file was tested on a few small radicals or free ions, against all-electron X2C in PySCF in the same functional, with the coupling's operator by our own code. Each isotope below has VASP's error in a for the worst test with s-like spin, and for the worst with pure p or d spin, whose a comes from polarisation alone, where there was such a test. Those errors are percentages of the all-electron HSE06 value, and a positive one lies on the side away from zero. With p or d spin, much of r²SCAN's and PBEsol's difference from HSE06 in a is this error in the core's treatment, so b and the atoms' spins compare the functionals more fairly. The field gradients weren't tested in that way. Quadrupole couplings of B, Zn, Ga, Ge and In may be somewhat off. Searching 47 defects again, with three times the random moves, found a state that was over 0.1 eV lower at 5 of their 154 stable charges (3%), all in oxides.", "definitions": "Couplings are for H = S·A·I, with the state's whole spin S, and include the sign of the isotope's magnetic moment. The isotropic part a is the contact term. The axial part b is half of the dipolar principal value of largest size, so an axial tensor has a + 2b along its axis and a − b across it. At g = 2, 28.0 MHz splits a line by 1 mT. Vzz is the electric field gradient's principal value of largest size, and η is |Vxx − Vyy|/|Vzz|. In the methods other than HSE06, b and Vzz are from the principal values whose axes lie nearest to HSE06's. An atom's spin is the net spin, in electrons, of all the space that is nearer to it than to any other atom, so a vacancy's is shared among its neighbours. The parts by angular momentum are those within its PAW sphere, which misses much of a diffuse orbital and can take in some of a neighbour's. Places are in Å from the defect's middle. They and the axes are in the Cartesian frame of the primitive cell below. A small v is a vacancy.", "notes": ["For Cr in r²SCAN we replaced the core term by that atom's d spin times the ratio of the two in the other methods. ", "Spin lies in the d shell of Cr. Except in high-spin d⁵ and octahedral d³, the missing orbital term can change its couplings by up to a factor of three, or even their sign."], "structure_in_HSE06": {"in_words": "One Cr lies on a 6-fold site of Ti, with 6 O at 1.63 to 2.07 Å.", "atoms_as_element_x_y_z_spin": ["Cr 0.00 0.00 0.00 1.18", "O 0.00 1.60 0.31 -0.19", "O 0.00 -0.15 -1.77 -0.03", "O -1.87 -0.16 -0.28 0.01", "O 1.87 -0.16 -0.28 0.01", "O 0.00 -1.91 0.53 -0.01", "O 0.00 -0.05 2.07 0.01"]}, "spin_on_all_atoms_by_element": {"HSE06": {"Cr": 1.18, "O": -0.21, "Ti": 0.03}, "DD-PBE0": {"Cr": 1.11, "O": -0.14, "Ti": 0.03}, "r²SCAN": {"Cr": 1.1, "O": -0.14, "Ti": 0.04}, "PBEsol": {"Cr": 1.0, "O": -0.05, "Ti": 0.05}}, "isotopes": {"⁵³Cr": {"I": "3/2", "γ/2π_MHz/T": -2.411, "Q_barn": -0.15, "natural_abundance_percent": 9.501, "tests_on_radicals": {"with pure d spin": {"all_electron_a_in_HSE06_MHz": 62.9, "VASP's_error_percent": {"HSE06": 1, "r²SCAN": 27, "PBEsol": 7}}}}, "¹⁷O": {"I": "5/2", "γ/2π_MHz/T": -5.774, "Q_barn": -0.0256, "natural_abundance_percent": 0.038, "tests_on_radicals": {"with s-like spin": {"all_electron_a_in_HSE06_MHz": -275, "VASP's_error_percent": {"HSE06": 3, "r²SCAN": 15, "PBEsol": 6}}, "with pure p spin": {"all_electron_a_in_HSE06_MHz": -58.8, "VASP's_error_percent": {"HSE06": 5, "r²SCAN": 69, "PBEsol": 19}}, "VASP's_error_in_b_in_HSE06_percent": 2}}, "⁴⁷Ti": {"I": "5/2", "γ/2π_MHz/T": -2.404, "Q_barn": 0.302, "natural_abundance_percent": 7.44, "tests_on_radicals": {"with pure d spin": {"all_electron_a_in_HSE06_MHz": 54.8, "VASP's_error_percent": {"HSE06": 21, "r²SCAN": -7}}, "with s-like spin": {"all_electron_a_in_HSE06_MHz": -40.1, "VASP's_error_percent": {"HSE06": -18, "r²SCAN": 28, "PBEsol": -20}}, "VASP's_error_in_b_in_HSE06_percent": 6}}}, "about_the_shells": "No symmetry was imposed on the runs. The approximate point group has those of the crystal's operations that keep the nearby atoms within 0.07 Å (0.2 Å in a flexible network, if its bonds match), and the main spins and their couplings within 15%, in HSE06 or on a mesh if one was run. Spins and tensors are averaged over it, since the supercell and its k-point often have less symmetry than the defect. Where they split like nuclei by more than that, the group found is too low. A shell is the nuclei of one element that lie about as far from the defect's middle and whose principal values match within about 5% of the largest, by symmetry or by chance. Its values are their mean, and its place, neighbours and axis are those of one of them. Only the defect's own atoms, those with the most spin and the most strongly coupled are given, and none that lies nearly as close to the defect's image in the next cell. The values are for one frozen structure, whose spin can be gathered on fewer atoms than ESR finds. A real centre that hops or tunnels between like distortions shows their average, and one on another of the host's sites may differ.", "approximate_point_group": "Cs", "shells": [{"nucleus": "⁵³Cr", "count": 1, "role": "the defect's own and the one with the most spin in HSE06", "place_Å": "0.00 0.00 0.00", "neighbours": "6 O at 1.63 to 2.07 Å", "spin_on_each_atom": {"HSE06": 1.177, "DD-PBE0": 1.109, "r²SCAN": 1.103, "PBEsol": 0.998}, "spin_in_its_sphere_in_HSE06": {"s": 0.009, "p": 0.014, "d": 1.169}, "isotropic_a_MHz": {"HSE06": 30.8, "DD-PBE0": 29.8, "r²SCAN": 22.9, "PBEsol": 27.9}, "core's_part_of_a_in_HSE06_MHz": 66.8, "axial_b_MHz": {"HSE06": 27.3, "DD-PBE0": 27.1, "r²SCAN": 25.4, "PBEsol": 25.8}, "principal_values_in_HSE06_MHz": [85.3, 5.17, 1.83], "axis_of_b_in_HSE06": "0.00 0.97 0.24", "quadrupole_coupling_eQVzz/h_MHz": {"HSE06": -12.9, "DD-PBE0": -11.5, "r²SCAN": -10.2, "PBEsol": -7.79}, "η_in_HSE06": 0.18}, {"nucleus": "¹⁷O", "count": 1, "place_Å": "0.00 1.60 0.31", "from_the_nearest_atom_with_the_most_spin_Å": 1.63, "neighbours": "1 Cr at 1.63 Å and 2 Ti at 2.24 to 2.35 Å", "spin_on_each_atom": {"HSE06": -0.185, "DD-PBE0": -0.143, "r²SCAN": -0.142, "PBEsol": -0.089}, "spin_in_its_sphere_in_HSE06": {"s": -0.003, "p": -0.164}, "isotropic_a_MHz": {"HSE06": 14.8, "DD-PBE0": 9.3, "r²SCAN": 15.7, "PBEsol": 4.71}, "core's_part_of_a_in_HSE06_MHz": -27.4, "axial_b_MHz": {"HSE06": 13.6, "DD-PBE0": 9.65, "r²SCAN": 8.28, "PBEsol": 5.01}, "principal_values_in_HSE06_MHz": [42.0, 9.26, -6.88], "axis_of_b_in_HSE06": "1.00 0.00 0.00", "quadrupole_coupling_eQVzz/h_MHz": {"HSE06": 2.34, "DD-PBE0": 2.13, "r²SCAN": 1.92, "PBEsol": 1.75}, "η_in_HSE06": 0.23}, {"nucleus": "¹⁷O", "count": 1, "place_Å": "0.00 -0.15 -1.77", "from_the_nearest_atom_with_the_most_spin_Å": 1.78, "neighbours": "1 Cr at 1.78 Å and 2 Ti at 2.02 to 2.03 Å", "spin_on_each_atom": {"HSE06": -0.031, "DD-PBE0": -0.021, "r²SCAN": -0.019, "PBEsol": -0.007}, "spin_in_its_sphere_in_HSE06": {"s": -0.001, "p": -0.034}, "isotropic_a_MHz": {"HSE06": 4.84, "DD-PBE0": 3.49, "r²SCAN": 3.31, "PBEsol": 2.7}, "core's_part_of_a_in_HSE06_MHz": -5.3, "axial_b_MHz": {"HSE06": -8.11, "DD-PBE0": -7.42, "r²SCAN": -7.03, "PBEsol": -6.36}, "principal_values_in_HSE06_MHz": [18.9, -11.4, 7.06], "axis_of_b_in_HSE06": "1.00 0.00 0.00", "quadrupole_coupling_eQVzz/h_MHz": {"HSE06": -2.25, "DD-PBE0": -2.05, "r²SCAN": -1.94, "PBEsol": -1.56}, "η_in_HSE06": 0.12}, {"nucleus": "¹⁷O", "count": 2, "place_Å": "-1.87 -0.16 -0.28", "from_the_nearest_atom_with_the_most_spin_Å": 1.9, "neighbours": "1 Cr at 1.90 Å and 2 Ti at 1.96 to 1.98 Å", "spin_on_each_atom": {"HSE06": 0.015, "DD-PBE0": 0.018, "r²SCAN": 0.019, "PBEsol": 0.024}, "spin_in_its_sphere_in_HSE06": {"p": 0.005}, "isotropic_a_MHz": {"HSE06": 3.15, "DD-PBE0": 2.46, "r²SCAN": -0.88, "PBEsol": 2.42}, "core's_part_of_a_in_HSE06_MHz": 1.33, "axial_b_MHz": {"HSE06": -5.42, "DD-PBE0": -5.54, "r²SCAN": -5.39, "PBEsol": -5.78}, "principal_values_in_HSE06_MHz": [11.2, -7.69, 5.98], "axis_of_b_in_HSE06": "-0.35 -0.40 0.85", "quadrupole_coupling_eQVzz/h_MHz": {"HSE06": -3.55, "DD-PBE0": -3.36, "r²SCAN": -3.14, "PBEsol": -2.91}, "η_in_HSE06": 0.21}, {"nucleus": "¹⁷O", "count": 1, "place_Å": "0.00 -0.05 2.07", "from_the_nearest_atom_with_the_most_spin_Å": 2.07, "neighbours": "2 Ti at 1.88 to 1.92 Å and 1 Cr at 2.07 Å", "spin_on_each_atom": {"HSE06": 0.014, "DD-PBE0": 0.017, "r²SCAN": 0.02, "PBEsol": 0.023}, "spin_in_its_sphere_in_HSE06": {"p": 0.007}, "isotropic_a_MHz": {"HSE06": -0.99, "DD-PBE0": -0.84, "r²SCAN": -3.43, "PBEsol": 0.04}, "core's_part_of_a_in_HSE06_MHz": 1.4, "axial_b_MHz": {"HSE06": -4.69, "DD-PBE0": -4.68, "r²SCAN": -4.42, "PBEsol": -4.68}, "principal_values_in_HSE06_MHz": [-10.4, 5.63, 1.78], "axis_of_b_in_HSE06": "1.00 0.00 0.00", "quadrupole_coupling_eQVzz/h_MHz": {"HSE06": 2.3, "DD-PBE0": 2.08, "r²SCAN": 1.88, "PBEsol": 1.5}, "η_in_HSE06": 0.29}, {"nucleus": "⁴⁷Ti", "count": 2, "place_Å": "-1.96 -0.14 -2.27", "from_the_nearest_atom_with_the_most_spin_Å": 3.0, "neighbours": "6 O at 1.87 to 2.02 Å", "spin_on_each_atom": {"HSE06": 0.007, "DD-PBE0": 0.008, "r²SCAN": 0.009, "PBEsol": 0.011}, "spin_in_its_sphere_in_HSE06": {"s": 0.002, "p": 0.002, "d": 0.005}, "isotropic_a_MHz": {"HSE06": -6.69, "DD-PBE0": -7.02, "r²SCAN": -8.19, "PBEsol": -7.81}, "core's_part_of_a_in_HSE06_MHz": 0.29, "axial_b_MHz": {"HSE06": -0.59, "DD-PBE0": -0.61, "r²SCAN": -0.59, "PBEsol": -0.7}, "principal_values_in_HSE06_MHz": [-7.87, -6.32, -5.88], "axis_of_b_in_HSE06": "0.66 0.01 0.75", "quadrupole_coupling_eQVzz/h_MHz": {"HSE06": 10.9, "DD-PBE0": 10.9, "r²SCAN": 10.9, "PBEsol": 10.9}, "η_in_HSE06": 0.23}, {"nucleus": "¹⁷O", "count": 1, "place_Å": "0.00 -1.91 0.53", "from_the_nearest_atom_with_the_most_spin_Å": 1.98, "neighbours": "2 Ti at 1.93 to 1.96 Å and 1 Cr at 1.98 Å", "spin_on_each_atom": {"HSE06": -0.013, "DD-PBE0": -0.01, "r²SCAN": -0.014, "PBEsol": -0.007}, "spin_in_its_sphere_in_HSE06": {"s": -0.001, "p": -0.015}, "isotropic_a_MHz": {"HSE06": 2.42, "DD-PBE0": 1.68, "r²SCAN": 1.76, "PBEsol": 1.22}, "core's_part_of_a_in_HSE06_MHz": -2.29, "axial_b_MHz": {"HSE06": 2.21, "DD-PBE0": 1.8, "r²SCAN": 1.92, "PBEsol": 1.12}, "principal_values_in_HSE06_MHz": [6.83, 0.9, -0.48], "axis_of_b_in_HSE06": "0.00 0.97 -0.23", "quadrupole_coupling_eQVzz/h_MHz": {"HSE06": -3.13, "DD-PBE0": -2.96, "r²SCAN": -2.78, "PBEsol": -2.56}, "η_in_HSE06": 0.28}, {"nucleus": "¹⁷O", "count": 2, "place_Å": "1.87 3.64 -0.28", "from_the_nearest_atom_with_the_most_spin_Å": 4.1, "neighbours": "3 Ti at 1.92 to 2.00 Å", "spin_on_each_atom": {"HSE06": -0.003, "DD-PBE0": -0.003, "r²SCAN": -0.003, "PBEsol": -0.002}, "spin_in_its_sphere_in_HSE06": {"p": -0.003}, "isotropic_a_MHz": {"HSE06": 0.67, "DD-PBE0": 0.47, "r²SCAN": 0.67, "PBEsol": 0.24}, "core's_part_of_a_in_HSE06_MHz": -0.51, "axial_b_MHz": {"HSE06": 0.47, "DD-PBE0": 0.36, "r²SCAN": 0.44, "PBEsol": 0.24}, "principal_values_in_HSE06_MHz": [1.61, 0.23, 0.17], "axis_of_b_in_HSE06": "0.42 0.88 -0.21", "quadrupole_coupling_eQVzz/h_MHz": {"HSE06": -1.22, "DD-PBE0": -1.13, "r²SCAN": -0.98, "PBEsol": -0.87}, "η_in_HSE06": 0.66}], "agreement_between_methods": {"about": "Each is against HSE06. The overlap is 1 − Σ|s − s′|/Σ(|s| + |s′|) over all atoms, and is 1 where their spins are the same. The counts and the mean are over the shells above that have a principal value of 5 MHz or more in HSE06, and the mean is of the changes' sizes, in the principal value whose axis lies nearest to that of HSE06's largest.", "DD-PBE0": {"overlap_of_the_atoms'_spins": 0.95, "shells_with_the_same_sign_of_a": "7 of 7", "same_strongest_shell": true, "mean_change_in_the_largest_principal_value_percent": 13}, "r²SCAN": {"overlap_of_the_atoms'_spins": 0.94, "shells_with_the_same_sign_of_a": "6 of 7", "same_strongest_shell": true, "mean_change_in_the_largest_principal_value_percent": 21}, "PBEsol": {"overlap_of_the_atoms'_spins": 0.87, "shells_with_the_same_sign_of_a": "6 of 7", "same_strongest_shell": true, "mean_change_in_the_largest_principal_value_percent": 29}}, "host_crystal": {"space_group": "I4_1/amd", "primitive_cell_Å": ["-3.7775 0.0000 0.0000", "0.0000 -3.7775 0.0000", "1.8888 1.8888 4.7904"], "supercell_matrix": [[2, -1, 2], [1, -2, -2], [4, 1, 1]], "nearest_image_Å": 12.8}, "run_times": ["a rough start in PBEsol or PBEsol+U, an HSE06 relaxation, and the couplings in HSE06 and then in the three other methods, in VASP (162 atoms): 47,296 s on 16 vCPUs (AMD EPYC)."]}